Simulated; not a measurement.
{"formula": "CsLiReBr6", "space_group": "P-31c", "property": "orbital make-up of the electronic states", "method": {"name": "r²SCAN+rVV10, with Löwdin's projections of the states", "program": "our DFT code", "known_error": "In our tests on 61 crystals, our DFT code and VASP agreed within 0.05 eV on a centre and 1 point on a share nine times in ten, but another choice of orbitals often changes a share by 10 to 60% of itself, and typically moves a centre by 0.1 eV, or by 0.3 for an early metal's d and 0.7 for a metal's p."}, "notes": ["Our DFT code projects the states on free atoms' orbitals, made orthogonal by Löwdin's method, and our own script averages over energy, so counts and shares are approximate.", "A shell's centre is the mean energy of the middle 80% of its filled states, over all its element's atoms, and its marks are the means around their 10% and 90% points. Its count includes its share of the bonds, so a formally empty shell has one too.", "Energies are from the valence-band top, and states are counted down to −12 eV, or −17 for Cs 5p and Br 4p. A shell may have gaps between its marks, so its centre is a mean and needn't be a level. Weight in a distant band can pull a mark far out, and the centre too.", "The shares of the highest filled and the lowest empty state are means over any states that are degenerate with them. Those within 0.3 eV can differ, since a flatter band nearby can outweigh that state.", "The rest of the states lies in shells that aren't named, such as most elements' outer s, or in no orbital, as between the atoms. Most metals' empty p shells aren't projected on, so their neighbours' counts and shares take in part of that weight.", "The empty d shell of Cs isn't projected on, so the other atoms' shares take in part of that weight.", "These states are calculated without spin–orbit coupling, which would split Br 4p, Cs 5p and Re 5d.", "The remaining notes are on the crystal's structure and ground state.", "Without a U, the gap in r²SCAN+rVV10 of a compound with moments on an open d shell can be several times too narrow.", "With spin–orbit coupling a gap in r²SCAN+rVV10 is usually too narrow, so it needn't be nearer the real one than the gap without.", "The magnetic orders were compared without spin–orbit coupling, which is strong on Re, and can change which is lowest.", "r²SCAN+rVV10 can choose the wrong magnetic order, or give one to a crystal that really has none."], "caution": "The crystal's structure or ground state is in some doubt; see the notes after the results.", "structure": {"cell": {"a": 6.712, "c": 16.265}, "sites": [["Cs", "2b", 0, 0, 0], ["Li", "2c", "1/3", "2/3", 0.25], ["Re", "2d", "2/3", "1/3", 0.25], ["Br", "12i", 0.0192, 0.3696, 0.6604]], "relaxed_in": "r²SCAN+rVV10", "starting_structure": "a calculated one from the Alexandria database"}, "values": {"filled_shells": {"Cs 5p": {"electrons_per_atom": 6.0, "centre_eV": -7.5, "lower_mark_eV": -7.5, "upper_mark_eV": -7.4}, "Re 5d": {"electrons_per_atom": 5.1, "centre_eV": -2.75, "lower_mark_eV": -4.1, "upper_mark_eV": -0.1}, "Br 4p": {"electrons_per_atom": 5.4, "centre_eV": -2.15, "lower_mark_eV": -4.1, "upper_mark_eV": -0.8}}, "shares_within_0.3_eV_of_the_valence_band_top_percent": {"Br 4p": 51, "Re 5d": 48, "the rest": 2}, "shares_within_0.3_eV_of_the_conduction_band_bottom_percent": {"Re 5d": 77, "Br 4p": 20, "the rest": 4}, "shares_of_the_highest_filled_state_percent": {"Br 4p": 53, "Re 5d": 46, "the rest": 1}, "shares_of_the_lowest_empty_state_percent": {"Re 5d": 79, "Br 4p": 17, "the rest": 5}}, "ground_state": {"method": "r²SCAN+rVV10", "program": "our DFT code", "energy_above_hull_meV_per_atom": 80, "magnetic_order": "antiferromagnetic"}, "notes_on_the_results": {"notes": ["The highest energy at which Cs 5p holds most of the states is −7.43 eV, and the next band begins 2.45 eV above that.", "The remaining notes are on the crystal's structure and ground state.", "The ground state's band edges weren't searched for again with spin–orbit coupling, so its gap with that may be too wide."]}, "run_times": {"this_property": ["Our DFT code, r²SCAN+rVV10 single point with density of states (36 atoms, 36 k-points, 180-point k-mesh for the density of states, spin-polarised): 13 min on 16 vCPUs (Intel Xeon)."]}}